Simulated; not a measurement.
{"formula": "LaBiOS2", "space_group": "P4/nmm", "property": "Seebeck coefficient against doping and temperature", "of": {"carriers": "electrons"}, "method": {"name": "Boltzmann equation at a constant relaxation time, on HSE06's bands with spin–orbit coupling, as our own script fitted them to its levels and r²SCAN's", "program": "The DFT code and BoltzTraP2 26.3.1", "known_error": "In our tests on 16 doped crystals with gaps under 1 eV in r²SCAN, it missed 66 measured coefficients by 20 μV/K in the median, and nine in ten by under 70. Our checks add no k-points between the lines that a note describes, so a value can occasionally be off by several times what they show, above all where many bands cross near an edge, as in a supercell."}, "notes": ["The undoped values hang on the gap, and the coefficient above all on the assumption that electrons and holes have the same relaxation time. At 300 K they hold only for a perfect crystal, since a real one's defects can outnumber so few carriers.", "Each mass is that of one parabolic band with as many electrons and the same conductivity or Seebeck coefficient. Those are of the electrons alone, and count the undoped crystal's own among them.", "While one sign of carrier conducts, the coefficient depends on how the relaxation time changes with energy, and not on its length. The second set of values has scattering in proportion to the density of states, which in doped crystals missed measurements by more, nearly always falling short, and sometimes had the wrong sign.", "The highest power factor is sought among the dopings of 10¹⁷ to 10²¹ per cm³ that give the coefficient the carriers' own sign, and leave the Fermi level within 0.5 eV of the gap.", "Doping only moves the Fermi level in the static crystal's bands, which is crude at 10²¹ per cm³. Phonon drag and polarons are left out, and whether the crystal can be so doped or so heated isn't calculated.", "The remaining notes are on the crystal's structure and ground state.", "The ground state's two gaps alone don't show whether spin–orbit coupling has inverted the bands.", "Without spin–orbit coupling, the gap in r²SCAN+rVV10 of a compound of Pb, Bi or Po can be far wider than the real one, as it is in PbTe and Bi₂Te₃.", "With spin–orbit coupling a gap in r²SCAN+rVV10 is usually too narrow, unless the bands are inverted, so it needn't be nearer the real one than the gap without."], "caution": "Some of these results are doubtful; see the notes after them.", "values": {"net_doping_per_cm3": [1e+18, 1e+19, 1e+20, 1e+21], "seebeck_coefficient_microvolt_per_K": {"300 K": [-478, -280, -93, null], "600 K": [-524, -341, -146, -33], "900 K": [-218, -356, -182, -53]}, "seebeck_coefficient_with_scattering_by_density_of_states_microvolt_per_K": {"300 K": [-477, -281, -100, null], "600 K": [-525, -337, -136, -1], "900 K": [-287, -348, -160, -5]}, "seebeck_coefficient_by_axis_microvolt_per_K": {"a": {"300 K": [-478, -280, -93, null], "600 K": [-524, -341, -146, -33], "900 K": [-219, -357, -182, -53]}, "c": {"300 K": [null, null, null, null], "600 K": [null, null, null, null], "900 K": [null, null, null, null]}}, "conductivity_over_relaxation_time_1e18_per_ohm_m_s": {"300 K": [0.14, 1.4, 13, null], "600 K": [0.13, 1.3, 13, 84], "900 K": [0.39, 1.3, 12, 84]}, "conductivity_over_relaxation_time_by_axis_1e18_per_ohm_m_s": {"a": {"300 K": [0.21, 2.1, 19, null], "600 K": [0.2, 2.0, 19, 130], "900 K": [0.59, 2.0, 18, 130]}, "c": {"300 K": [null, null, null, null], "600 K": [null, null, null, null], "900 K": [null, null, null, null]}}, "undoped_seebeck_coefficient_microvolt_per_K": {"300 K": -270, "600 K": -142, "900 K": -110}, "undoped_seebeck_coefficient_with_scattering_by_density_of_states_microvolt_per_K": {"300 K": -541, "600 K": -273, "900 K": -204}, "undoped_seebeck_coefficient_by_axis_microvolt_per_K": {"a": {"300 K": -272, "600 K": -143, "900 K": -111}, "c": {"300 K": null, "600 K": null, "900 K": null}}, "undoped_conductivity_over_relaxation_time_1e18_per_ohm_m_s": {"300 K": 1.9e-05, "600 K": 0.027, "900 K": 0.36}, "undoped_conductivity_over_relaxation_time_by_axis_1e18_per_ohm_m_s": {"a": {"300 K": 2.8e-05, "600 K": 0.041, "900 K": 0.53}, "c": {"300 K": null, "600 K": null, "900 K": null}}, "undoped_carriers_of_each_sign_per_cm3": {"300 K": 81000000000000.0, "600 K": 1.3e+17, "900 K": 1.8e+18}, "fermi_level_above_the_conduction_band_bottom_eV": {"300 K": [-0.09, -0.03, 0.07, null], "600 K": [-0.22, -0.1, 0.05, 0.5], "900 K": [-0.3, -0.18, 0.03, 0.48]}, "conductivity_mass_in_electron_masses": {"300 K": [0.2, 0.2, 0.22, null], "600 K": [0.21, 0.22, 0.22, 0.33], "900 K": [0.23, 0.23, 0.23, 0.34]}, "seebeck_mass_in_electron_masses": {"300 K": [0.88, 0.86, 0.71, null], "600 K": [0.71, 0.71, 0.63, 0.56], "900 K": [0.63, 0.63, 0.59, 0.59]}, "highest_power_factor_over_relaxation_time_1e10_W_per_m_K2_s": {"300 K": 14, "600 K": 27, "900 K": 40}, "doping_at_that_power_factor_per_cm3": {"300 K": 4e+19, "600 K": 7e+19, "900 K": 1e+20}, "seebeck_coefficient_at_that_power_factor_microvolt_per_K": {"300 K": -173, "600 K": -172, "900 K": -169}, "gap_of_these_bands_eV": 0.68}, "structure": {"origin_choice": 2, "cell": {"a": 4.031, "c": 13.976}, "sites": [["La", "2c", 0.25, 0.25, 0.0895], ["Bi", "2c", 0.25, 0.25, 0.6303], ["O", "2a", 0.75, 0.25, 0], ["S", "2c", 0.25, 0.25, 0.3902], ["S", "2c", 0.25, 0.25, 0.8084]], "relaxed_in": "r²SCAN+rVV10", "starting_structure": "a calculated one from the Materials Project"}, "ground_state": {"method": "r²SCAN+rVV10", "program": "dft", "energy_above_hull_meV_per_atom": 0, "magnetic_order": "none"}, "notes_on_the_results": {"notes": ["The bands are r²SCAN's, corrected by a fit to HSE06's own levels at 53 k-points. Near the edges the fit misses a point that is left out of it by about 6 meV, on average.", "The bands have a gap of 0.68 eV, against a gap of 0.49 eV in r²SCAN with spin–orbit coupling. HSE06 was made self-consistent on a thin k-mesh, which can widen a narrow gap by about 0.05 eV. HSE06 places f bands only roughly, so these results would be unreliable if the narrow f bands of La lay near a band edge, which this calculation doesn't tell.", "The sums count the calculated bands' states within 1.2 eV of the band edges, with BoltzTraP2's limit on the Fermi function's argument (fd._FD_XMAX) set to 60. For the second set, our script finds the mean squared velocity at each energy in bins of 0.005 meV, on up to eight randomly shifted k-meshes.", "BoltzTraP2 interpolated the bands from 301 k-points that symmetry leaves distinct, and misses further points near the edges by about 3 meV. The crystal's lattice planes lie up to 14.0 Å apart, so each k-point near a band edge was put on a line of 12 across the zone, at right angles to those planes. As a check, the sums were repeated with lines of half as many, and with a Fourier series that is smoother from one line to the next, each time with other random shifts. That changes the given tables of Seebeck coefficients and conductivities by 4% or less, with a coefficient's size taken as at least 86 μV/K and at most 500. The values along an axis are null wherever it conducts under 2% as well as the best, since the fit's errors of a few meV can exceed the bands' own dispersion along it.", "The undoped crystal's own electrons and holes change the coefficient by 10 μV/K or more up to 10¹⁸ per cm³ at 600 K and up to 10¹⁹ at 900 K, and the second set's often at heavier doping and lower temperature too. Those values hang on the gap, and on giving electrons and holes the same relaxation time.", "A Seebeck coefficient is also null where the Fermi level would lie over 0.5 eV beyond the gap, which wasn't calculated.", "The values without an axis are for grains of all orientations side by side. It can conduct under 5% as well along c as it does at best, so the coefficient there is of little use, and a few carriers of the other sign can set it.", "The remaining notes are on the crystal's structure and ground state.", "Learned potentials relaxed some other structures of this formula and put them higher, and DFT didn't calculate them, so one may still be lower."]}, "run_times": {"this_property": ["r²SCAN single point, 2 runs (10 atoms): 9 s (36 k-points) and 12 s (243 k-points) on 4 vCPUs (AMD EPYC).", "r²SCAN single point with band energies, 5 runs (10 atoms, 36 k-points): from 8 s (bands at 7 k-points) to 15 s (bands at 41 k-points) on 4 vCPUs (AMD EPYC), summing to 51 s.", "r²SCAN+SOC single point with band energies, 5 runs (10 atoms, 36 k-points): from 14 s (bands at 30 k-points) to 44 s (bands at 111 k-points) on 16 vCPUs, summing to 2.3 min.", "r²SCAN+SOC single point with band energies, 2 runs (10 atoms, 36 k-points): 19 s (bands at 4 k-points) and 22 s (bands at 6 k-points) on 4 vCPUs (AMD EPYC).", "Gaussian-process model of a hybrid's correction to the bands, 3 runs: 1 s each on 4 vCPUs (AMD EPYC), summing to 3 s.", "HSE06+SOC single point with band energies, 2 runs (10 atoms, 16 k-points, light settings): 2.8 min (bands at 20 k-points) and 2.9 min (bands at 27 k-points) on 16 vCPUs (AMD EPYC).", "BoltzTraP2, band interpolation and Boltzmann transport, 3 runs (10 atoms, 7 bands): from 26 s to 31 s (both of those: 301 irreducible k-points) on 4 vCPUs (AMD EPYC), summing to 85 s.", "Together these used 2.4 vCPU-hours."]}}